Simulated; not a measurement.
{"property": "adsorption energy", "adsorbate": "AlEt3", "adsorbate_name": "triethylaluminium", "adsorbate_formula": "C6H15Al", "surface": "α-quartz SiO₂(0001) with 9.7 geminal silanols per nm²", "series": ["Adsorption of compounds of Al on α-quartz SiO₂(0001) with 9.7 geminal silanols per nm², changing the ligands", "Adsorption of AlEt3 on hydroxylated SiO₂, changing its form and face"], "definition": "The energy of the slab with one adsorbate, less those of the relaxed clean slab and the free adsorbate, so that a negative one means binding. It has no zero-point, thermal or spin–orbit term.", "method": "Plane-wave PAW DFT, with a dipole correction and Gaussian smearing of 0.01 eV, extrapolated to none. r²SCAN+rVV10 relaxed the slabs at a cutoff of 570 eV with the Γ point. rev-vdW-DF2, RPBE-D3, HSE06-D3 and ωB97M-V are self-consistent single points on those structures, at 510 eV (570 for ωB97M-V). D3 is the dftd3 library's, with zero damping for RPBE and Becke–Johnson damping for HSE06. The free adsorbate is in a box, at Γ, relaxed from a conformer that the learned potential OrbMol chose. The DFT code's cutoffs are the middle of a smooth edge, and its single points have its search for lower electronic states. The slab's runs have no spin, and that with the adsorbate was tested for a magnetic state.", "slab": "The slab was cut from the bulk crystal, with five planes of Si. Its lowest layers are held at the bulk's places, and their cut bonds are capped with OH. Its top was annealed with the learned potential PET-MAD-S 1.6, and r²SCAN+rVV10 then chose among several forms. Its cell has 35 Si, 84 O and 28 H, and one adsorbate on one side, which is 0.70 per nm².", "search": "The learned potential PET-MAD with D3 and another learned potential proposed poses from 240 starts and 48 further moves. DFT took a few steps in 10 trials, and went on to relax 4. The search was for the whole molecule, and didn't look for its reactions, whose products may lie much lower. Starts were put in contact, so a barrier may lie between the gas and a structure here.", "known_errors": "Against 14 measured energies of small molecules on hydroxylated silica, r²SCAN+rVV10 failed our check. It missed them by 0.51 eV on average (95% of their mean), mostly binding too strongly, and changes between like cases by 0.30 eV (326%). The other methods' errors in the energies were 83% in rev-vdW-DF2, 78% in RPBE-D3, 101% in HSE06-D3 and 93% in ωB97M-V. All but one of those cases set a powder against the best site of a small patch of glass, which has deep hollows and strained Si. They leave out additions across a Si–O bond, by a rule made after the first results. On quartz, the one crystal, r²SCAN+rVV10's error was 5%. None of those adsorbates had Al. In 76 adsorptions of molecules on silicon and, less often, its oxide and nitride, mostly weak ones, the mean differences from our values corrected to CCSD(T) were 8% (0.05 eV) for r²SCAN+rVV10, 10% for rev-vdW-DF2, 12% for ωB97M-V, 15% for RPBE-D3 and 17% for HSE06-D3. In 70 random cases, two searches that were at least as thorough as this one differed by over 0.05 eV in five (by up to 1.2 eV, or about 50%), and in a sixth only one of them found a minimum with the molecule whole. So a lower structure is missed in a few per cent or more. In 25 cases, 1.3 to 2 times the area moved the energy by 0.02 eV on average (1%), and 0.19 at most. In 27 cases on nine crystalline faces, a slab half as thick again moved it by 0.01 eV on average (1%) and 0.08 at most, but on rutile TiO₂(110) the thickness moved it by up to 0.3 eV (12%).", "notes": ["The energies count from a single molecule, but its vapour can be largely dimers or larger clusters, from which it would bind less strongly."], "adsorption_energy_eV": {"r²SCAN+rVV10": -1.23, "rev-vdW-DF2": -0.97, "RPBE-D3": -0.91, "HSE06-D3": -1.14, "ωB97M-V": -1.22}, "agreement": "The 5 functionals agree on the sign. They span 0.32 eV, or 26% of r²SCAN+rVV10's value.", "log10_of_the_desorption_rate_per_s": {"about": "Only an estimate, which takes the binding energy for the barrier. Its prefactor of 1e16 per second is assumed, and could be off by two or three powers of ten. Each 0.1 eV of error in the energy is about another, and r²SCAN+rVV10 mostly binds too strongly, so the true rate is probably higher, and may lie outside the range. A reaction may come first.", "150 °C": {"r²SCAN+rVV10": 1, "range_over_the_functionals": [1, 5]}, "300 °C": {"r²SCAN+rVV10": 5, "range_over_the_functionals": [5, 8]}}, "in_r²SCAN+rVV10": {"geometry": {"about": "A bond here is a distance within 0.4 Å of the sum of two covalent radii, or 0.3 Å with H.", "binding": "Its Al is bonded to 1 O of the surface.", "bonds_to_the_surface": {"adsorbate Al (which had bonds to 3 C) to surface O (which had bonds to 1 H and 1 Si)": {"ang": [1.98], "bond_index_ICOBI": [0.36]}}, "height_of_its_lowest_C_over_the_outermost_O_ang": 2.09, "its_most_changed_bonds_free_and_adsorbed_ang": {"Al–C": [[1.963, 2.002], [1.963, 1.985], [1.963, 1.976]]}, "angles_free_and_adsorbed_deg": {"at its bonded Al": [[119.9, 120.0, 120.1], [111.4, 114.4, 121.4]]}, "largest_move_in_the_slab_but_for_H_ang": {"O": 0.33}, "shortest_distance_to_its_periodic_images_ang": 6.2}, "parts_of_the_energy_eV": {"straining_the_slab": 0.35, "straining_the_adsorbate": 0.35, "between_its_periodic_images_without_the_slab": 0.0, "joining_the_two_in_those_shapes": -1.93}, "rVV10's_term_within_the_whole_eV": -0.48, "bader_charges_e": {"net_on_the_adsorbate's_atoms": 0.06, "at_its_closest_bonds_before_and_after": {"adsorbate Al (which had bonds to 3 C)": [2.32, 2.4], "surface O (which had bonds to 1 H and 1 Si)": [-1.47, -1.55]}}, "dipole_of_the_free_adsorbate_debye": 0.01, "shift_of_the_vacuum_level_on_adsorption_eV": 0.21, "structure": {"about": "In Å, from the slab's nearest atom, with z along the outward normal.", "cell_ang": [[12.878, 0.0, 0.0], [-6.439, 11.153, 0.0], [0.0, 0.0, 30.0]], "adsorbate": ["Al -0.05 -2.22 1.47", "C -0.92 -5.06 1.67", "C -1.12 -3.67 2.28", "H -1.53 -5.83 2.14", "H -1.18 -5.06 0.60", "H 0.13 -5.38 1.74", "H -0.90 -3.71 3.36", "H -2.19 -3.40 2.23", "C 2.57 -1.43 2.56", "C 1.93 -2.29 1.45", "H 2.25 -1.75 3.55", "H 3.66 -1.45 2.54", "H 2.27 -0.38 2.46", "H 2.32 -1.94 0.48", "H 2.29 -3.32 1.55", "C -2.26 -0.15 1.44", "C -0.81 -0.42 1.88", "H -2.32 0.00 0.35", "H -2.91 -0.99 1.67", "H -2.70 0.74 1.90", "H -0.81 -0.52 2.98", "H -0.20 0.48 1.74"], "nearest_atoms_of_the_slab": ["H 0.00 0.00 0.00", "O -0.43 -2.56 -0.45", "H 3.36 -4.04 -0.47", "H -2.20 2.33 -0.51", "H 0.95 -5.35 -0.67", "H -1.40 -2.64 -0.65", "O -2.76 -0.68 -2.06", "H 4.63 -2.09 -0.59", "O 1.78 -2.27 -2.03", "H -0.33 -7.27 -0.49", "O 0.39 0.38 -0.81", "H -4.58 1.06 -0.63", "O -1.83 -5.46 -2.05", "O -4.93 -0.74 -0.54", "H 2.40 0.73 -0.52", "O 0.62 -7.09 -0.51", "O -1.25 2.54 -0.52", "O -4.17 1.92 -0.87", "O 1.37 -4.51 -0.95", "O 4.31 -3.85 -0.52", "Si 0.59 -3.25 -1.58", "Si -3.99 -1.59 -1.56", "H -3.62 -3.70 -0.65", "O -3.99 -5.45 -0.54", "O 5.03 -1.23 -0.81", "Si -3.08 -6.36 -1.55", "O -2.35 -7.61 -0.85", "O -3.21 -2.84 -0.88"]}}, "orbital_levels_from_the_vacuum_eV": {"about": "A thin slab's edges differ from a thick crystal's, and may be those of either face. An empty level within 1.2 eV of the vacuum is left out.", "r²SCAN+rVV10": {"clean_slab_over_the_whole_zone": {"highest_filled": -8.37, "lowest_empty": -1.91}, "free_adsorbate": {"highest_filled": -5.91}, "with_the_adsorbate_on_the_mesh": {"highest_filled": -5.81, "lowest_empty": -2.1, "shares_of_those_on_the_adsorbate": [0.98, 0.02]}}, "HSE06": {"clean_slab_over_the_whole_zone": {"highest_filled": -9.29, "lowest_empty": -1.64}, "free_adsorbate": {"highest_filled": -6.54}, "with_the_adsorbate_on_the_mesh": {"highest_filled": -6.41, "lowest_empty": -1.83, "shares_of_those_on_the_adsorbate": [0.98, 0.02]}}}, "runs_below": "They are those on the slab with its adsorbate, and any that ran out of memory. The references' had like inputs, and are left out with their warnings. The first steps were stopped after six on purpose, which the DFT code can call a failure.", "run_times": ["relaxations with a learned potential, and not DFT (169 atoms): 64 s on one shared H100.", "search for poses with the learned potential PET-MAD-S 1.6.0 and D3 (169 atoms): 2,628 s on 16 vCPUs (AMD EPYC).", "r²SCAN+rVV10 first steps from several poses in the DFT code, 3 runs (169 atoms): 212 to 383 s each on 8 vCPUs (AMD EPYC).", "r²SCAN+rVV10 relaxation, 3 runs (169 atoms): 44 to 260 s each on 8 vCPUs (AMD EPYC).", "r²SCAN+rVV10 single point, 2 runs (169 atoms): 156 to 265 s each on 8 vCPUs (AMD EPYC).", "rev-vdW-DF2 and RPBE single points (169 atoms): 53 s on 8 vCPUs (AMD EPYC).", "HSE06 single point (169 atoms): 14 s on one H200.", "ωB97M-V single point (169 atoms): 27 s on one H200."]}